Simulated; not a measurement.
{"formula": "BiRhSe", "space_group": "P2_13", "property": "point defect", "of": {"defect": "Cl on Se's site"}, "method": {"name": "DD-RSH-CAM supercell at one k-point, with the atoms held where r²SCAN left them after a search in PBEsol, and corrected for its size", "program": "VASP 6.6.1, with our DFT code for the band gap and the permittivities, and pydefect 0.10.1 for the correction", "known_error": "Seventeen donors' levels were 0.19 eV from measured ones on average, but the six deeper than 0.1 eV were 0.4 off and the worst 1.7."}, "notes": ["Charges from +1 to −1 were calculated, in a supercell of 48 atoms whose images lie 11.0 Å apart. There, at one k-point, VASP relaxed eight defect structures with PBEsol, and then, with r²SCAN, the best at each charge that the defect held. A relaxation stops, often at its first step in the second functional, once it is predicted to gain under 4 meV more in the first or 8 meV in the second, and that gain is counted. One that runs out of steps may have up to 50 meV left. The size correction (after Kumagai and Oba) uses a static permittivity of 35.", "This method can miss carriers that trap themselves on low-spin Co in its oxides, so it may miss one on Rh here, and a shallow level may in truth be deep.", "A DX centre isn't ruled out, since the search has missed that deep state of charge −1 in other such donors. Only the nearest neighbours are listed, so longer bonds may be left out.", "A shallow level's depth isn't the hybrid's own, since the model takes its mass and permittivity from the study in r²SCAN.", "The remaining notes are on the crystal's structure and ground state.", "The ground state's two gaps alone don't show whether spin–orbit coupling has inverted the bands.", "Without spin–orbit coupling, the gap in r²SCAN of a compound of Pb, Bi or Po can be far wider than the real one, as it is in PbTe and Bi₂Te₃.", "With spin–orbit coupling a gap in r²SCAN is usually too narrow, unless the bands are inverted, so it needn't be nearer the real one than the gap without."], "caution": "Some of these results are doubtful; see the notes after them.", "values": {"host_band_gap_eV": 0.52, "stable_charges": [1, 0], "further_charges_may_be_stable": true, "transition_levels": [{"charges": "+1/0", "above_valence_band_eV": 0.5, "below_conduction_band_eV": 0.02, "kind": "shallow donor"}]}, "structure": {"cell": {"a": 6.34}, "sites": [["Bi", "4a", 0.3709, 0.3709, 0.3709], ["Rh", "4a", 0.0127, 0.0127, 0.0127], ["Se", "4a", 0.6219, 0.6219, 0.6219]], "relaxed_in": "r²SCAN", "starting_structure": "a calculated one from the Materials Project"}, "ground_state": {"method": "r²SCAN", "program": "our DFT code", "energy_above_hull_meV_per_atom": 0, "magnetic_order": "none"}, "notes_on_the_results": {"notes": ["VASP then ran DD-RSH-CAM on two of the defect's structures and on the perfect cell, with the atoms held. Those are the states that were stable in r²SCAN or might become so, and the hybrid hasn't tested any other charge. The valence-band top is the perfect cell's highest level, moved by r²SCAN's step from its k-point to the true top, and the gap of 0.5 eV is DD-RSH-CAM's by our DFT code. These values leave out spin–orbit coupling, which narrows the ground state's gap by 0.11 eV. DD-RSH-CAM's share of exact exchange falls from 100% at short range to 4% at long range, which is the inverse of the crystal's electronic permittivity, and is half way between at 0.4 Å. Where a band edge is made of d levels whose shell isn't full, DD-RSH-CAM's gap can be far too wide: by 1 to 3 eV in the monoxides from MnO to NiO (Liu et al., 2020, J. Phys.: Condens. Matter 32, 015502). In our tests it is 0.7 eV too wide in TiO₂, whose shell is empty, and in LiCoO₂, whose cobalt has no moment, it is 6.5 eV where HSE06 gives 4.2.", "As the Fermi level rises through the gap, the defect's charge goes from +1 to 0. (+1/0) is shallow: no deeper state of its electron was found, and a hydrogen-like model with a calculated band mass of 2.1 free-electron masses binds it by roughly 0.023 eV. No negative state was found to be stable in the gap.", "Counting from the valence-band top, the study from r²SCAN's energies, in HSE06's gap of 0.7 eV, has (+1/0) shallow, about 0.023 eV from its own band's edge by a hydrogen-like model.", "At a charge of +1, it has 3 Rh at 2.58 to 2.65 Å and 1 Bi at 2.83 Å, where Se had 3 Rh at 2.56 Å and 1 Bi at 2.76 Å.", "In DD-RSH-CAM some of the charge is in a band at a charge of 0, so that state is left out.", "These further numbers aren't settled. A state at a charge of 0 isn't counted, since some of the charge is in a band. If it is counted, then by DD-RSH-CAM's own states, at +1 and 0, (+1/0) lies 0.11 eV below the conduction-band bottom. The energy of so spread an electron depends on the cell. At its one k-point, the perfect crystal's lowest empty level lies 0.11 eV above the conduction-band bottom, and the electron gains up to 0.08 eV by exchange with itself."]}, "run_times": {"this_property": ["Our DFT code, r²SCAN DFPT permittivity and Born charges with their ground state (12 atoms, 250 k-points, 360-point k-mesh for the field's response in a reduced basis): 8.3 min on 16 vCPUs (AMD EPYC).", "Our DFT code, RPA@r²SCAN dielectric matrix at one q-point with its ground state (12 atoms, 4 k-points, 1,063 empty bands, 150 eV screening cutoff): 13 s on 16 vCPUs (AMD EPYC).", "Our DFT code, DD-RSH-CAM single point, 2 runs (12 atoms, 54 k-points): 69 to 87 s each on 16 vCPUs (AMD EPYC).", "Our DFT code, DD-RSH-CAM's screened stand-in single point with band energies (12 atoms, 54 k-points, bands at 4 k-points): 2.6 min on 16 vCPUs (Intel Xeon).", "Our DFT code, HSE06 single point with band energies (12 atoms, 54 k-points, bands at 4 k-points): 3.2 min on 16 vCPUs (Intel Xeon).", "Our DFT code, HSE06 single point (12 atoms, 54 k-points): 29 s on 16 vCPUs (Intel Xeon).", "Our DFT code, r²SCAN single point with band energies (12 atoms, 5×5×5 k-mesh, bands at 4 k-points): 16 s on 4 vCPUs (Intel Xeon).", "Our DFT code, r²SCAN DFPT Γ-point phonons, permittivity and Born charges with their ground state (12 atoms, 250 k-points, 360-point k-mesh for the field's response in a reduced basis): 33 min on 16 vCPUs (Intel Xeon).", "pydefect, finite-size charge corrections, 8 runs: 2 to 3 s each on 4 vCPUs (AMD EPYC), summing to 18 s.", "Its runs, timed or not, include those on the perfect crystal, and the semilocal search for the defect's structures."]}}